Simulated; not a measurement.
{"formula": "Sc3NiGe3", "space_group": "C2/m", "property": "Bader charges", "method": {"name": "r²SCAN, with Bader's analysis of the density", "program": "our DFT code", "known_error": "In our tests on over 100 crystals, our DFT code's and VASP's mean charges of an element differed by 0.01 e in the median, and by about 0.3 e at most, in perchlorates, where our DFT code's match a calculation with all the electrons."}, "notes": ["Sites are numbered by element in the order of the structure's list, and are given only where an element's atoms differ by 0.05 e or more.", "A Bader charge is not an oxidation state: in a salt it's usually smaller, and in an alloy it also counts how the atoms share the space.", "Our own script averages the atoms' charges, and gives any maximum of the density on a bond between two like atoms of a non-metal or metalloid to those atoms.", "Electrons between the atoms, as in an electride, count as an atom's unless the density has a maximum there."], "structure": {"cell": {"a": 9.961, "b": 4.021, "c": 13.048, "beta": 109.84}, "sites": [["Sc", "4i", 0.0291, 0, 0.3813], ["Sc", "4i", 0.0971, 0, 0.921], ["Sc", "4i", 0.2402, 0, 0.2277], ["Ni", "4i", 0.2583, 0, 0.6001], ["Ge", "4i", 0.363, 0, 0.4524], ["Ge", "4i", 0.3712, 0, 0.9237], ["Ge", "4i", 0.4677, 0, 0.7624]], "relaxed_in": "r²SCAN", "starting_structure": "a calculated one, made by putting other elements into a structure from the Materials Project or the Crystallography Open Database and relaxing it with the learned potential PET-OMat"}, "values": {"mean_charges_e": {"Sc": 1.51, "Ni": -0.65, "Ge": -1.29}, "charges_of_unlike_sites_e": {"Sc1": 1.55, "Sc2": 1.47, "Sc3": 1.52, "Ge1": -0.84, "Ge2": -1.55, "Ge3": -1.5}, "mean_basin_volumes_Å3": {"Sc": 11.7, "Ni": 15.8, "Ge": 24.0}}, "ground_state": {"method": "r²SCAN", "program": "our DFT code", "energy_above_hull_meV_per_atom": 4, "magnetic_order": "none"}, "run_times": {"this_property": ["Our DFT code, r²SCAN single point with Bader charges (14 atoms, 441 k-points): 26 s on 16 vCPUs (AMD EPYC)."]}}